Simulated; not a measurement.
{"formula": "MnIrS3", "space_group": "R-3", "property": "electric field gradients and quadrupole couplings", "method": {"name": "r²SCAN", "program": "dft", "known_error": "These runs use the DFT code's usual PAW data, as the ground state did."}, "notes": ["The gradients are for atoms at rest. Vzz is the tensor's principal value of largest size. A coupling is the size of eQVzz/h, for the isotope's tabulated quadrupole moment Q (Stone, IAEA, INDC(NDS)-0833, 2021).", "Spin–orbit coupling is left out, which can move the gradients at and beside Ir. In our tests it moved some heavy elements' by next to nothing, and Bi's in Bi₂Se₃ by over half.", "The gradients are those of the magnetic state, whose order, uneven filling of the orbitals or slight distortion can give a site a gradient or an asymmetry that the structure's symmetry forbids. Where it makes a site's atoms differ, the largest is given. An NQR line leaves out the hyperfine field of that order, which would split it.", "The remaining notes are on the crystal's structure and ground state.", "Without a U, r²SCAN can turn an insulating sulfide or selenide with moments into a metal, as r²SCAN did GaV₄S₈ in our tests, though most such metals had no gap in HSE06 either.", "r²SCAN can give a metal moments that are too large, or that the real one lacks, and can choose the wrong order."], "caution": "Some of these results are doubtful; see the notes after them.", "values": {"sites": {"Mn": {"Vzz_1e21_V_per_m2": 0.75, "asymmetry": 0.0, "isotope": "55Mn", "quadrupole_coupling_size_MHz": 5.99, "highest_NQR_line_MHz": 1.8}, "Ir": {"Vzz_1e21_V_per_m2": 3.75, "asymmetry": 0.0, "Vzz_axis": "along c", "isotope": "191Ir", "quadrupole_coupling_size_MHz": 74.1, "highest_NQR_line_MHz": 37.0}, "S": {"Vzz_1e21_V_per_m2": -7.35, "asymmetry": 0.29, "isotope": "33S", "quadrupole_coupling_size_MHz": 12.3, "highest_NQR_line_MHz": 6.25}}}, "structure": {"cell": {"a": 6.134, "c": 16.032}, "sites": [["Mn", "6c", 0, 0, 0.1453], ["Ir", "6c", 0, 0, 0.3436], ["S", "18f", 0.0152, 0.3135, 0.2523]], "relaxed_in": "r²SCAN", "starting_structure": "a calculated one from the Alexandria database"}, "ground_state": {"method": "r²SCAN", "program": "dft", "energy_above_hull_meV_per_atom": 106, "magnetic_order": "ferromagnetic"}, "notes_on_the_results": {"notes": ["By Löwdin's projections in the DFT code, Ir's d orbitals hold 7.79 electrons, and dxy + dx²−y² − (dxz + dyz)/2 − dz² is −0.03, with z along the axis of Vzz. These counts move charge from anions to cations, so they compare only between sites with like neighbours, and to about 0.03 electron. A positive imbalance makes Vzz more positive, but uneven p orbitals, which aren't counted, often outweigh it.", "The gradient at Ir is less sure than the known error says.", "At Mn and S, a coarser mesh of k-points may change the gradient by up to a quarter, or by 0.04 × 10²¹ V/m² where it is small.", "The remaining notes are on the crystal's structure and ground state.", "The Mn ions lie on a symmetry axis and, by a rough count from the net moment, may have their d level partly filled, and no run started from a Jahn–Teller distortion that alternates from ion to ion. So r²SCAN could have missed a gap that needs such a distortion, or an order of the orbitals or charges."]}, "run_times": {"this_property": ["r²SCAN single point with electric field gradients (10 atoms, 2,646 k-points, spin-polarised): 79 s on 16 vCPUs (Intel Xeon).", "r²SCAN single point with electric field gradients on a coarser k-mesh as a check (10 atoms, 11×11×11 k-mesh, spin-polarised): 71 s on 16 vCPUs (Intel Xeon).", "r²SCAN single point (10 atoms, 8×8×8 k-mesh, spin-polarised): 30 s on 16 vCPUs (AMD EPYC).", "Together these used 48 vCPU-minutes."]}}